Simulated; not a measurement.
{"step": "Al(Me-amd)(CH3)* → Al(CH3)* + Me-amd*", "abbreviations": {"Me-amd": "N,N'-dimethylacetamidinate, C4H9N2"}, "face": "θ-CuAl₂(101)", "about": "Part of a network of reactions for the thermal atomic layer deposition of CuAl2 on itself. The slab was cut from the crystal at rev-vdW-DF2's lattice (a = 6.044, c = 4.870 Å), and is 6.3 Å thick, with its lowest 42% of atoms held and Al and Cu outermost. In rev-vdW-DF2 its surface energy is 20% above that of the lowest face that was tried, (001), at chemical potentials midway between those of the film's equilibria with its two neighbouring solids. In rev-vdW-DF2's tests of this slab with Cl, CO and an adatom, a finer k-mesh than the energies' moved an energy of adsorption by up to 0.03 eV (2.5%), a wider cell (where the site was the same) by 0.01 eV (1.1%), and more held layers by 0.11 eV (10.4%), where the percentages are of those energies' mean size. By rev-vdW-DF2's static energies this ending would take up more Al even at the film's Al-poor limit, so a lone fragment here binds to a face that would probably be partly covered. The film is taken to be this form of the crystal, though it may grow in another, or be amorphous.", "method": "Plane-wave PAW DFT in our DFT code. rev-vdW-DF2 made the structures and vibrations, from starts that learned potentials proposed, and r²SCAN+rVV10, optB88-vdW and RPBE are single points on those structures. optB88-vdW is close kin to rev-vdW-DF2, so their agreement shows little, and RPBE has no dispersion, so it binds large fragments too weakly. A star marks what is adsorbed. Each fragment is alone in its cell on a clean face, where a film that grows is crowded and rough. Energies are electronic, with no zero-point energy unless they say so. The slab is Al48Cu24, with its lowest 30 atoms held, in a cell of 1.41 nm² by 25 Å, with a dipole correction. Its k-mesh is 2×2 shifted for structures and 3×3 shifted for energies, which are extrapolated from a Gaussian smearing of 0.2 eV. Each energy had a search for lower electronic states. rev-vdW-DF2's also tested for a magnet, and the other methods have spin only where it found one. Wavenumbers are with the slab held still, so by the reduced mass the stretch of a bond to one of its atoms is too low, by up to about half where that atom is much the lighter. Reactants and products are each at their lowest found, and apart, from runs that aren't among those timed here. Atoms count as bonded within 1.22 times the sum of their covalent radii plus 0.1 Å, and hollows of different stacking aren't told apart.", "search": "The learned potential PET-MAD began 32 scans, and refined the lowest, which it also tried at 24 other places. Another learned potential climbed from 32 copies of the lowest tops. DFT tried 3 of the lowest paths, and a lower one may exist. Moves between sites and conformers are taken to be faster than the step. One calculator jumped between all these structures, which is the likely cause of any warning on its trajectory's energy.", "known_errors": ["Against 15 barriers of small molecules on Ru, Rh, Ir and NiAl, derived from measurements (three are those of functionals that match molecular beams, one of them RPBE), the mean absolute error was 0.41 eV (46% of the mean size) in rev-vdW-DF2, 0.50 (55%) in r²SCAN+rVV10, 0.35 (39%) in optB88-vdW and 0.16 (18%) in RPBE. On average rev-vdW-DF2 put the 7 from the gas 0.56 eV (77%) too low, the 5 splittings on the surface 0.29 eV (31%) too low and the 3 recombinations 0.28 eV (22%) too high. In rev-vdW-DF2, 29 differences between them of over 0.2 eV (0.87 on average) were 58% off, and 86% had the right sign. So rev-vdW-DF2 missed our pass mark (0.2 eV and 25%, with differences under 50% off and 85% right in sign). RPBE met it. Trends between faces are barely tested. No measured case had a halogen, a precursor or a large ligand, or was on Mo or a silicide.", "In all 26 whole reactions that were checked against tabulated enthalpies (of metal halides, carbonyls and RuO₄), all four methods put the way from the gaseous precursor to the film too far uphill, by a mean 1.6 to 1.9 eV a molecule (47% to 57% of the mean size). Their spread doesn't show this error, and how it's shared among the steps is unknown.", "A random 162 steps were searched again on PET-MAD alone, about three times as hard and from another seed. In rev-vdW-DF2 its top was over 0.1 eV lower (about 14% of a typical barrier) in 24, and that much higher in 11. Only 10 of the lower ones were converged saddles that lead to the products, and those were at most 0.5 eV lower.", "As a test of the program alone, VASP made r²SCAN+rVV10 single points on the same structures for 1099 steps of smaller fragments without spin. Its barriers differed from our DFT code's by a mean 0.004 eV (0.6% of their mean size), and by at most 0.03."], "outcome": "The top is a saddle that was converged on DFT's forces, with a negative curvature along its mode. DFT relaxations from its two sides gave the structures before and after it. Those could stop at 0.05 eV/Å, so either may be a shelf and no true minimum.", "top_above_the_reactants_eV": {"rev-vdW-DF2": 0.45, "r²SCAN+rVV10": 0.56, "optB88-vdW": 0.53, "RPBE": 0.65, "range": "0.20 eV, 37% of their mean size (0.11 eV without RPBE)"}, "reaction_energy_eV": {"rev-vdW-DF2": 0.28, "r²SCAN+rVV10": 0.37, "optB88-vdW": 0.36, "RPBE": 0.14, "range": "0.23 eV, 80% of their mean size (0.09 eV without RPBE)", "signs": "agree"}, "rates": {"about": "By transition-state theory, at kT/h over the highest in free energy of the top and the two sides, with no tunnelling, diffusion or count of equivalent paths. Where two fragments meet, a constant is per site, and is to be multiplied by both coverages. The adsorbate's atoms vibrate harmonically on a rigid slab, with imaginary modes and those under 50 cm⁻¹ raised to that, which understates the entropy of what is loosely bound.", "°C": [200, 300, 400], "forward": {"rev-vdW-DF2_zero_point_change_to_the_top_eV": 0.0, "rev-vdW-DF2_prefactor_over_the_top_at_300_°C_per_s": "2.6e+11", "log10_rate_constant_per_s": {"rev-vdW-DF2": [6.6, 7.5, 8.0], "r²SCAN+rVV10": [5.5, 6.5, 7.2], "optB88-vdW": [5.8, 6.8, 7.5], "RPBE": [4.6, 5.7, 6.6], "range": [2.0, 1.8, 1.4], "range_without_RPBE": [1.1, 1.0, 0.8]}}, "backward": {"rev-vdW-DF2_zero_point_change_to_the_top_eV": -0.01, "rev-vdW-DF2_prefactor_over_the_top_at_300_°C_per_s": "3.8e+11", "log10_rate_constant_per_s": {"rev-vdW-DF2": [9.9, 10.2, 10.4], "r²SCAN+rVV10": [9.7, 10.0, 10.2], "optB88-vdW": [9.8, 10.1, 10.3], "RPBE": [6.3, 7.2, 7.9], "range": [3.6, 3.0, 2.5], "range_without_RPBE": [0.2, 0.2, 0.2]}}}, "in_rev-vdW-DF2": {"apart": {"Al(Me-amd)(CH3)*": "Al to 1 Al and 1 Cu; N to 1 Al", "Al(CH3)*": "Al to 5 Al and 1 Cu", "Me-amd*": "N to 1 Al (×2)"}, "along_the_path": {"before": {"eV_against_the_top_on_the_structures_mesh": -0.13, "parting_Al1–N16_Å": 1.97, "bonded": "Al to 4 Al and 1 Cu; N to 1 Al"}, "top": {"eV_against_the_top_on_the_structures_mesh": 0.0, "parting_Al1–N16_Å": 2.48, "bonded": "Al to 5 Al and 1 Cu; N to 1 Al (×2)"}, "after": {"eV_against_the_top_on_the_structures_mesh": -0.02, "parting_Al1–N16_Å": 2.99, "bonded": "Al to 5 Al and 1 Cu; N to 1 Al and 1 Cu; N to 1 Al"}}, "at_the_top": {"bonds_to_the_slab_Å": {"Al1–Cu(s)": [2.55], "Al1–Al(s)": [2.75, 2.81, 2.9, 2.93, 2.95], "N10–Al(s)": [2.01], "N16–Al(s)": [2.06]}, "own_bonds_Å": {"Al1–C2": 1.99, "C6–N10": 1.47, "N10–C11": 1.35, "C11–C12": 1.5, "Al1–N16": 2.48, "C11–N16": 1.35, "N16–C17": 1.47}, "bader_charge_e": -0.5, "bader_charges_e": {"Al1": 1.19, "C2": -0.68, "C6": 0.3, "N10": -1.34, "C11": 0.96, "C12": 0.01, "N16": -1.39, "C17": 0.29}, "work_function_eV": {"clean": 4.6, "with_it": 3.68}, "d_band_centre_of_the_bonded_atoms_when_clean_eV": -3.3, "largest_move_of_a_slab_atom_Å": 0.44, "wavenumbers_cm-1": "45i 65 74 81 100 109 121 139 141 159 185 206 214 231 242 269 321 364 446 514 532 587 593 619 639 794 937 993 1017 1079 1091 1100 1118 1133 1145 1338 1349 1362 1389 1398 1404 1406 1429 1435 1438 1447 1461 1466 2913 2915 2917 2935 2982 2982 2994 2997 3006 3010 3031 3068", "structure_Å": "Al1 0.00 0.00 1.09; C2 -0.46 0.41 2.98; H3 0.44 0.42 3.62; H4 -1.17 -0.33 3.40; H5 -0.93 1.40 3.04; C6 -2.83 -3.54 2.14; H7 -3.71 -3.33 1.52; H8 -2.73 -4.64 2.20; H9 -3.03 -3.13 3.15; N10 -1.65 -2.91 1.52; C11 -0.50 -2.95 2.22; C12 -0.44 -3.68 3.53; H13 -1.11 -4.54 3.52; H14 -0.75 -3.02 4.36; H15 0.57 -4.03 3.74; N16 0.60 -2.32 1.73; C17 1.75 -2.23 2.64; H18 2.42 -1.44 2.27; H19 2.33 -3.17 2.67; H20 1.44 -1.95 3.66; Al(s) 0.16 -0.01 -1.85; Al(s) 1.08 -2.32 -0.28; Al(s) -1.81 1.51 -0.66; Cu(s) 2.16 0.01 -0.25; Al(s) -2.00 -1.65 0.01; Al(s) 1.02 2.25 -0.11"}}, "run_times": ["a search for a fragment's poses with the learned potential PET-MAD (92 atoms): 867 s on 16 vCPUs (Intel Xeon).", "a search for a step's saddles with the learned potential PET-MAD (92 atoms): 1,517 s on 16 vCPUs (AMD EPYC).", "rev-vdW-DF2 search for a saddle and its ends in our DFT code, with the learned potential PET-MAD choosing the steps, 2 runs (92 atoms): 459 to 638 s each on 16 vCPUs (AMD EPYC).", "rev-vdW-DF2 relaxation of a slab in our DFT code (72 atoms): 53 s on 16 vCPUs (Intel Xeon).", "rev-vdW-DF2 single point on a slab in our DFT code, with a search for lower electronic states, 3 runs (72 to 92 atoms): 18 to 675 s each on 16 vCPUs (AMD EPYC, Intel Xeon).", "r²SCAN+rVV10 single point on a slab in our DFT code, with a search for lower electronic states, 2 runs (72 to 92 atoms): 135 to 322 s each on 16 vCPUs (AMD EPYC, Intel Xeon).", "optB88-vdW single point on a slab in our DFT code, with a search for lower electronic states, 2 runs (72 to 92 atoms): 32 to 131 s each on 16 vCPUs (Intel Xeon).", "RPBE single point on a slab in our DFT code, with a search for lower electronic states, 2 runs (72 to 92 atoms): 27 to 82 s each on 16 vCPUs (AMD EPYC, Intel Xeon).", "searches for saddles and their ends with a learned potential, and not DFT (92 atoms): 19 s on one shared H100.", "rev-vdW-DF2 force constants of an adsorbate by finite differences in our DFT code, 4 runs (92 atoms): 606 to 1,506 s each on 16 vCPUs (Intel Xeon)."]}